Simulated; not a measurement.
{"formula": "V2MoO8", "space_group": "C2/m", "property": "Raman spectrum", "method": {"name": "harmonic modes at Γ, from force constants, Born charges and Raman tensors by perturbation theory in r²SCAN, with Placzek's formula for a powder's areas at 532 nm and 300 K, off resonance", "program": "The DFT code, with our own scripts for the modes, their symmetries and their areas", "known_error": "In our tests on 40 insulators, half of 110 measured Raman lines were met within 1.4%, and nine in ten within 7%; none of those crystals had an imaginary mode at Γ."}, "notes": ["Strongest means of largest area. Widths aren't calculated, and a narrow line may stand taller.", "Only a few kinds of bond are examined in naming a mode's motion, so it may also stretch others.", "The remaining notes are on the crystal's structure and ground state.", "A real form can lie above another if it is made at high pressure or temperature. DFT can also misrank two forms, as r²SCAN puts rutile above anatase, and hcp Co above bcc."], "caution": "Some of these results are doubtful; see the notes after them.", "structure": {"cell": {"a": 19.188, "b": 3.71, "c": 3.857, "beta": 90.21}, "sites": [["V", "4i", 0.1896, 0, 0.0909], ["Mo", "2a", 0, 0, 0], ["O", "2b", 0, 0.5, 0], ["O", "2c", 0, 0, 0.5], ["O", "4i", 0.0987, 0, 0.0044], ["O", "4i", 0.189, 0, 0.5025], ["O", "4i", 0.2913, 0, 0.9935]], "relaxed_in": "r²SCAN", "starting_structure": "a calculated one from the Materials Project"}, "values": {"lines_allowed_by_symmetry": 12, "strongest_line_cm-1": null, "strongest_line_percent_of_area": null, "strongest_line_efficiency_1e-9_per_cm_per_sr": null, "total_efficiency_1e-9_per_cm_per_sr": null, "lines": [{"frequency_cm-1": 75, "symmetry": "Bg", "area_percent_of_strongest": null, "kinetic_energy_and_motion": "V 98%"}, {"frequency_cm-1": 172, "symmetry": "Ag", "area_percent_of_strongest": null, "kinetic_energy_and_motion": "V 59%, O 41%"}, {"frequency_cm-1": 246, "symmetry": "Ag", "area_percent_of_strongest": null, "kinetic_energy_and_motion": "O 84%, V 16%"}, {"frequency_cm-1": 247, "symmetry": "Bg", "area_percent_of_strongest": null, "kinetic_energy_and_motion": "O 98%"}, {"frequency_cm-1": 286, "symmetry": "Bg", "area_percent_of_strongest": null, "kinetic_energy_and_motion": "O 99%"}, {"frequency_cm-1": 331, "symmetry": "Ag", "area_percent_of_strongest": null, "kinetic_energy_and_motion": "O 95%"}, {"frequency_cm-1": 368, "symmetry": "Ag", "area_percent_of_strongest": null, "kinetic_energy_and_motion": "O 79%, V 21%"}, {"frequency_cm-1": 418, "symmetry": "Ag", "area_percent_of_strongest": null, "kinetic_energy_and_motion": "V 66%, O 34%"}, {"frequency_cm-1": 507, "symmetry": "Ag", "area_percent_of_strongest": null, "kinetic_energy_and_motion": "O 97%"}, {"frequency_cm-1": 612, "symmetry": "Bg", "area_percent_of_strongest": null, "kinetic_energy_and_motion": "O 100%"}, {"frequency_cm-1": 945, "symmetry": "Ag", "area_percent_of_strongest": null, "kinetic_energy_and_motion": "O 86%; stretches V–O"}, {"frequency_cm-1": 969, "symmetry": "Ag", "area_percent_of_strongest": null, "kinetic_energy_and_motion": "O 85%, V 15%; stretches V–O"}], "optical_modes_by_where_symmetry_allows_them": {"Raman": "8Ag + 4Bg", "infrared": "6Au + 12Bu"}, "mean_electronic_permittivity": 7.84}, "ground_state": {"method": "r²SCAN", "program": "dft", "energy_above_hull_meV_per_atom": 74, "magnetic_order": "none"}, "notes_on_the_results": {"notes": ["In r²SCAN the crystal has almost no gap, so any laser would be in resonance. So the lines' areas are unsettled, and nothing that rests on them counts as a value.", "By the unsettled areas, the line of largest area, at 75 cm⁻¹ and of symmetry Bg, has an efficiency of 37210 × 10⁻⁹ per cm and steradian, and 78% of the area of all the lines. Together, they have 47587 × 10⁻⁹ per cm and steradian.", "For the three strongest lines by the unsettled areas, the sites with at least 15% of the kinetic energy are: V (98%) in the Bg line at 75 cm⁻¹; O3 (58%) and O4 (27%) in the Ag line at 945 cm⁻¹; O5 (95%) in the Bg line at 612 cm⁻¹. An element's sites are numbered in the structure's order.", "With a least direct gap of only 1.08 eV in r²SCAN, the Raman strengths are rough, and in our test a gap of 1.2 eV gave ZnO the wrong strongest line. They grow fast as a gap narrows, so any error in the gap shows in them, and a laser of 2.33 eV that is near the real gap, or above it, gives other strengths, by resonance.", "An imaginary frequency means that in r²SCAN the crystal would distort along that vibration. Moving the atoms along the vibration at 492i cm⁻¹ would lower the space group to Cm.", "An imaginary mode, Bu at 492i cm⁻¹, isn't Raman-active, and so isn't among the lines.", "Its harmonic spectrum, by frozen waves, has a mode of 474i cm⁻¹ at Γ, so the crystal may distort at 0 K, and all of this is for the undistorted structure.", "The remaining notes are on the crystal's structure and ground state.", "Another structure of this formula, one from the Materials Project in space group Cm, lies 48 meV per atom below the crystal.", "In r²SCAN, a gap as narrow as this crystal's is often half the real one, or less."]}, "run_times": {"this_property": ["r²SCAN DFPT Γ-point phonons, permittivity and Born charges with their ground state (11 atoms, 160 k-points, 1,080-point k-mesh for the density and further k-points of its own for the field's response): 4.5 min on 16 vCPUs (AMD EPYC).", "r²SCAN DFPT Raman tensors and χ⁽²⁾ with their ground state (11 atoms, 72 k-points, 1,836-point k-mesh for the density and further k-points of its own for the field's response): 11 min on 16 vCPUs (AMD EPYC).", "Together these used 4.3 vCPU-hours."]}}